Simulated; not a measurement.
{"formula": "Zn2FeNpO6", "space_group": "P-1", "property": "magnetic ground state among collinear orders", "method": {"name": "r²SCAN+U (U = 2.5 eV on Fe)", "program": "dft", "known_error": "On oxides and halides with a U in our tests, it told rightly whether a magnet has a net moment or is an antiferromagnet in 158 of 184, missed measured ordered moments by 0.3 μB on average, and gave an order to 10 of 11 that really have none."}, "notes": ["The moments are spins alone, and a site's is that within a sphere whose radius is about 0.4 of its atom's shortest bond.", "A label such as O1 counts that element's sites, in the structure's order.", "The values with spin–orbit coupling rest on a further run, with no atom moved and the spins started along c. All the others leave it out. A small change in an actinide's spin doesn't show that the coupling matters little.", "A partly filled 5f shell has several states in r²SCAN, and a calculation can end in one that is up to 0.1 eV per atom above the lowest, with another gap and another ranking of the magnetic orders.", "The moments on neptunium are the spins alone, without the orbital moment, which opposes the spin and is usually as large or larger. The real moments on neptunium, and their order, may be quite different, or they may vanish.", "r²SCAN puts the filled 5f levels of neptunium too high and the empty ones too low, so the real gap may be much wider than r²SCAN's, as it was by 1.5 to 2 eV in our tests of three dioxides."], "caution": "Some of these results are doubtful; see the notes after them.", "values": {"magnetic_order": "ferromagnetic", "kind_of_order_is_decided_in_this_method": true, "net_moment_μB_per_formula_unit": 5.0, "magnetisation_T": 0.49, "site_moments_μB": {"Fe": 3.39, "Np": 1.14, "O1": -0.03, "O3": -0.03}, "with_spin_orbit": {"sizes_of_spin_moments_μB": {"Fe": 3.4, "Np": 1.06}, "net_spin_moment_μB_per_formula_unit": 4.94}, "without_it_on_the_same_k_points": {"sizes_of_spin_moments_μB": {"Fe": 3.39, "Np": 1.14}, "net_spin_moment_μB_per_formula_unit": 5.0}, "list_of_orders": [{"order": "parallel spins", "energy_meV_per_magnetic_atom": 0}, {"order": "spins opposed in none of the Fe–Np pairs at 3.88 Å, 1/4 at 3.93 Å and half of the Fe–Fe pairs at 5.24 Å", "energy_meV_per_magnetic_atom": 5.2}, {"order": "spins opposed in none of the Fe–Np pairs at 3.88 Å, half at 3.93 Å and all of the Fe–Fe pairs at 5.24 Å", "energy_meV_per_magnetic_atom": 8.4}, {"order": "spins opposed in all of the Fe–Np pairs at 3.88 Å, none at 3.93 Å and all of the Fe–Fe pairs at 5.24 Å", "energy_meV_per_magnetic_atom": 18.0}, {"order": "Fe opposed to Np (spins opposed in all of the Fe–Np pairs at 3.88 Å, all at 3.93 Å and none of the Fe–Fe pairs at 5.24 Å)", "energy_meV_per_magnetic_atom": 42}]}, "structure": {"cell": {"a": 5.245, "b": 5.312, "c": 5.714, "alpha": 90.58, "beta": 116.77, "gamma": 119.2}, "sites": [["Zn", "2i", 0.4346, 0.7194, 0.1394], ["Fe", "1a", 0, 0, 0], ["Np", "1g", 0, 0.5, 0.5], ["O", "2i", 0.1317, 0.7273, 0.2438], ["O", "2i", 0.1578, 0.8902, 0.7711], ["O", "2i", 0.4878, 0.599, 0.7654]], "relaxed_in": "r²SCAN+U (U = 2.5 eV on Fe)", "starting_structure": "a calculated one from the Alexandria database"}, "ground_state": {"method": "r²SCAN+U", "program": "dft", "energy_above_hull_meV_per_atom": 104}, "notes_on_the_results": {"notes": ["By their coarse meshes of k-points, the list's energies can be several meV off.", "This is the lowest state found from 15 collinear starts. The list's distances and energies, per Fe or Np atom, are from rougher runs with fewer k-points, on the structure relaxed from parallel spins. With the two compared states relaxed and with the full k-points, the best other state of short period (spins opposed in none of the Fe–Np pairs at 3.88 Å, half at 3.93 Å and all of Fe–Fe at 5.24 Å) lies 8.1 meV per Fe or Np atom higher. An order that turns over less often, as with two layers up and two down, or unevenly, as with one spin in four, lies closer to parallel spins, at +5.3 meV per Fe or Np atom with the full k-points, but isn't counted as the best other state. The list leaves out further states, from +14.6 up.", "The electrons with a U may settle in several states, and this is the lowest that a search found in this cell."]}}